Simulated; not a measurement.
{"formula": "InGa2N3", "space_group": "Cmc2_1", "property": "relaxed structure and formation energy", "method": {"name": "r²SCAN", "program": "dft", "known_error": "On compounds other than oxides and halides in our tests, it missed measured formation enthalpies by 0.06 eV per atom and volumes by 1.6% on average. Its competing phases and elements may have used any of our builds. Put on one zero, their energies agreed within 0.13 meV per atom in nine of ten, but about one magnetic run in fifty ended in another state."}, "notes": ["A learned potential took the relaxation's first steps, and DFT finished it. No distortion of lower symmetry was looked for, except any that an order of spins or orbitals brings, so the crystal may be unstable against one.", "The hull is built from a list of measured and predicted phases of these elements, in the same method. Most of those were relaxed by a learned potential and then loosely by DFT, which in a few left the potential's cell as it was.", "A label such as N1 counts that element's sites, in the structure's order.", "The formation energy is relative to tetragonal In, α-Ga and N₂ molecules.", "Our list of phases has no other structure of this formula, so none was compared.", "The relaxed crystal is itself among the listed phases, one from the Materials Project.", "The gap in r²SCAN is typically 20 to 30% too narrow, by our tests."], "values": {"formation_energy_eV_per_atom": -0.457, "energy_above_hull_meV_per_atom": 12, "cohesive_energy_eV_per_atom": 4.2, "band_gap_eV": 1.39, "gap_is_direct": true, "least_direct_gap_eV": 1.39, "density_g_per_cm3": 6.5, "volume_Å3_per_atom": 12.61, "magnetic_order": "none", "dimensions_of_bonding": 3, "is_polar": true, "nearest_neighbours_Å": {"Ga–N": 1.95, "In–N": 2.16}, "neighbours": {"In": "4 N (3 at 2.16 and 1 at 2.17 Å) [InN₄ tetrahedron, angles 106 to 112°]", "Ga": "4 N (3 at 1.95 and 1 at 1.96 Å) [GaN₄ tetrahedron]", "N1": "2 Ga at 1.95 Å (120° apart) and 2 In at 2.16 and 2.17 Å", "N2": "3 Ga (2 at 1.95 and 1 at 1.96 Å) and 1 In at 2.16 Å"}, "shortest_distances_of_other_pairs_Å": {"Ga–Ga": 3.25, "In–Ga": 3.27, "In–In": 3.34}, "lowest_mixture_of_other_formulas": [{"formula": "GaN", "space_group": "P6_3mc", "share_of_atoms": 0.667, "formation_energy_eV_per_atom": -0.653, "structure_is_from": "the Materials Project"}, {"formula": "InN", "space_group": "P6_3mc", "share_of_atoms": 0.333, "formation_energy_eV_per_atom": -0.1, "structure_is_from": "the Materials Project"}], "energy_above_that_mixture_meV_per_atom": 12}, "structure": {"cell": {"a": 9.919, "b": 5.72, "c": 5.335}, "sites": [["In", "4a", 0, 0.1751, 0], ["Ga", "8b", 0.1705, 0.3366, 0.4968], ["N", "4a", 0, 0.1926, 0.5935], ["N", "8b", 0.1804, 0.3467, 0.1304]], "relaxed_in": "r²SCAN", "before_relaxation": {"source": "a calculated one from the Materials Project", "space_group": "Cmc2_1", "cell": {"a": 10.009, "b": 5.773, "c": 5.39}, "sites": [["In", "4a", 0, 0.1747, 0], ["Ga", "8b", 0.1705, 0.3366, 0.4971], ["N", "4a", 0, 0.1926, 0.5943], ["N", "8b", 0.1803, 0.3466, 0.1308]]}}, "notes_on_the_results": {"notes": ["Through its 4 N, In shares corners with 2 In (In–N–In 101°) and 10 Ga. Through its 4 N, Ga shares corners with 5 In and 7 Ga (Ga–N–Ga 113 to 120°).", "No moments survive from a start with parallel spins.", "The band gap is direct, at Γ."]}, "run_times": {"relaxation_and_ground_state": ["r²SCAN single point (12 atoms, 72 k-points, spin-polarised): 19 s on 4 vCPUs (Intel Xeon Platinum 8488C).", "r²SCAN single point (12 atoms, 256 k-points): 5 s on 16 vCPUs (AMD EPYC).", "r²SCAN relaxation (12 atoms, 72 k-points, 4 steps): 6 s on 16 vCPUs (AMD EPYC).", "r²SCAN single point with band energies, 2 runs (12 atoms, 72 k-points): 8 s (bands at 4 k-points) and 20 s (bands at 84 k-points) on 4 vCPUs (Intel Xeon 6975P-C).", "Together these used 6.1 vCPU-minutes."]}}